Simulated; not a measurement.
{"formula": "Ga2TeSeS", "space_group": "Cc", "property": "band gap under pressure", "method": {"name": "r²SCAN+rVV10, from cells of slightly less and more volume with the shape and atoms relaxed, at 0 K", "program": "dft", "known_error": "In our tests of r²SCAN on nine mostly stiff crystals without moments, the gap's dE/d ln V was on average 1.0 eV from the measured one and its dE/dP 7 meV per GPa, though a soft crystal's error per GPa can be many times that."}, "notes": ["The slopes leave out spin–orbit coupling, which can change them.", "The remaining notes are on the crystal's structure and ground state.", "The gap in r²SCAN+rVV10 is typically 20 to 30% too narrow, by our tests."], "caution": "Some of these results are doubtful; see the notes after them.", "values": {"gap_slope_with_pressure_meV_per_GPa": null, "gap_slope_with_log_volume_eV": null, "least_direct_gap_slope_with_log_volume_eV": null, "hydrostatic_bulk_modulus_GPa": 29.5}, "structure": {"cell": {"a": 11.679, "b": 7.116, "c": 7.424, "beta": 120.84}, "sites": [["Ga", "4a", 0, 0.0506, 0], ["Ga", "4a", 0.1727, 0.393, 0.5125], ["Te", "4a", 0.0193, 0.4083, 0.106], ["Se", "4a", 0.2068, 0.1002, 0.6764], ["S", "4a", 0.3682, 0.4356, 0.133]], "relaxed_in": "r²SCAN+rVV10", "starting_structure": "a calculated one from the Open Quantum Materials Database"}, "ground_state": {"method": "r²SCAN+rVV10", "program": "dft", "energy_above_hull_meV_per_atom": 45, "band_gap_eV": 1.8, "band_gap_with_spin_orbit_eV": 1.74, "magnetic_order": "none"}, "notes_on_the_results": {"notes": ["With 2% less and more volume (steps of 0.02 in ln V), and the shape and atoms relaxed, the pressure changes by +0.61 and −0.56 GPa, which is a bulk modulus of 29.5 GPa. Each 1% of volume changes a by 0.31%, b by 0.63% and c by 0.12%, and the angles too.", "The r²SCAN+rVV10 gap changes by 0 meV when squeezed and by −10 meV when stretched. Those make no single slope. The squeezed side alone gives a dE/d ln V of −0.02 eV and the stretched side −0.51, and neither counts as a result.", "The least direct gap changes by 0 meV when squeezed and by −10 meV when stretched. Those make no single slope. The squeezed side alone gives a dE/d ln V of −0.02 eV and the stretched side −0.51, and neither counts as a result."]}, "run_times": {"this_property": ["r²SCAN+rVV10 relaxation in a fixed cell, 9 runs (10 atoms, 144 k-points): from 22 s (3 steps) to 58 s (5 steps) on 16 vCPUs (Intel Xeon), summing to 6.0 min.", "r²SCAN+rVV10 single point with band energies, 3 runs (10 atoms, 36 k-points): from 12 s to 14 s (both of those: bands at 51 k-points) on 16 vCPUs (Intel Xeon), summing to 38 s.", "Together these used 1.8 vCPU-hours."]}}